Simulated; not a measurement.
{"formula": "MoFe4Pt", "space_group": "F-43m", "property": "magnetocrystalline anisotropy and orbital moments", "method": {"name": "r²SCAN with spin–orbit coupling, by second variation with a local stand-in for r²SCAN's exchange–correlation kernel in the spins' response", "program": "dft", "known_error": "We haven't tested its orbital moments against measurements."}, "notes": ["Orbital moments are means over a site's atoms, within atomic spheres, in second variation, and positive where parallel to the atom's spin.", "The finest k-mesh has 512 points, with 54 empty bands and a smearing of 0.1 eV.", "The remaining notes are on the crystal's structure and ground state.", "r²SCAN puts the magnetic metals Cr, Fe and Co too low in energy beside many of their compounds, so one that has been made can seem unstable, most of all where that element is among its competing phases.", "r²SCAN can give a metal moments that are too large, or that the real one lacks, and can choose the wrong order."], "values": {"anisotropy_constant_MJ_per_m3": null, "spin_magnetisation_T": 1.28, "orbital_moments_μB": {"spins along a": {"Fe": 0.046, "Pt": 0.045}}}, "structure": {"cell": {"a": 6.743}, "sites": [["Mo", "4a", 0, 0, 0], ["Fe", "16e", 0.6257, 0.6257, 0.6257], ["Pt", "4c", 0.25, 0.25, 0.25]], "relaxed_in": "r²SCAN", "starting_structure": "a calculated one from the Alexandria database"}, "ground_state": {"method": "r²SCAN", "program": "dft", "energy_above_hull_meV_per_atom": 119, "magnetic_order": "ferrimagnetic"}, "notes_on_the_results": {"notes": ["In the calculated order, spins are parallel out to 2.40 Å, and opposed in all of the Fe–Mo pairs at 2.79 Å. The real crystal's pattern can be another.", "Spin–orbit coupling is added to the collinear state by second variation. In r²SCAN the spin moments within atomic spheres are Mo −1.42, Fe 2.57, Pt 0.15 μB.", "The crystal and its order are cubic, so to second order in the coupling no direction is favoured. The fourth-order constant that is left isn't calculated. In a metal it is usually some hundredths of a MJ/m³, but can be much more where an atom has a large orbital moment."]}, "run_times": {"this_property": ["r²SCAN single point with force-theorem magnetic anisotropy (6 atoms, 8×8×8 k-mesh, spin-polarised): 36 s on 4 vCPUs (AMD EPYC)."]}}